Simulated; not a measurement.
{"formula": "Na2SiO2(OH)2·5H2O", "space_group": "P2_1", "property": "orbital make-up of the electronic states", "method": {"name": "r²SCAN+rVV10, with Löwdin's projections of the states", "program": "our DFT code", "known_error": "In our tests on 61 crystals, our DFT code and VASP agreed within 0.05 eV on a centre and 1 point on a share nine times in ten, but another choice of orbitals often changes a share by 10 to 60% of itself, and typically moves a centre by 0.1 eV, or by 0.3 for an early metal's d and 0.7 for a metal's p."}, "notes": ["Our DFT code projects the states on free atoms' orbitals, made orthogonal by Löwdin's method, and our own script averages over energy, so counts and shares are approximate.", "A shell's centre is the mean energy of the middle 80% of its filled states, over all its element's atoms, and its marks are the means around their 10% and 90% points. Its count includes its share of the bonds, so a formally empty shell has one too.", "What a shell has below the lowest energy that is counted, as in the 2s bands of N, O and F, is left out, so its count can be short.", "Energies are from the valence-band top, and states are counted down to −12 eV. A shell may have gaps between its marks, so its centre is a mean and needn't be a level. Weight in a distant band can pull a mark far out, and the centre too.", "The shares of the highest filled and the lowest empty state are means over any states that are degenerate with them. Those within 0.3 eV can differ, since a flatter band nearby can outweigh that state.", "The remaining notes are on the crystal's structure and ground state.", "The gap in r²SCAN+rVV10 is typically 20 to 30% too narrow, by our tests."], "caution": "Some of these results are doubtful; see the notes after them.", "values": {"filled_shells": {"H 1s": {"electrons_per_atom": 0.4, "centre_eV": -6.23, "lower_mark_eV": -7.2, "upper_mark_eV": -3.5}, "Si 3p": {"electrons_per_atom": 0.9, "centre_eV": -3.84, "lower_mark_eV": -6.8, "upper_mark_eV": -1.4}, "O 2p": {"electrons_per_atom": 5.1, "centre_eV": -2.75, "lower_mark_eV": -6.7, "upper_mark_eV": -0.5}}, "shares_within_0.3_eV_of_the_valence_band_top_percent": {"O 2p": 98, "H 1s": 1, "the rest": 1}, "shares_within_0.3_eV_of_the_conduction_band_bottom_percent": {"H 1s": 24, "O 2p": 3, "the rest": 73}, "shares_of_the_highest_filled_state_percent": {"O 2p": 98, "the rest": 1}, "shares_of_the_lowest_empty_state_percent": {"H 1s": 23, "O 2p": 1, "the rest": 75}}, "structure": {"cell": {"a": 6.234, "b": 5.846, "c": 11.189, "beta": 101.89}, "sites": [["Na", "2a", 0.0754, 0, 0.1348], ["Na", "2a", 0.431, 0.0289, 0.3842], ["H", "2a", 0.0272, 0.2352, 0.6867], ["H", "2a", 0.0311, 0.4798, 0.6267], ["H", "2a", 0.0962, 0.4131, 0.2721], ["H", "2a", 0.1563, 0.7348, 0.498], ["H", "2a", 0.1876, 0.7992, 0.6366], ["H", "2a", 0.2912, 0.2797, 0.0075], ["H", "2a", 0.3038, 0.414, 0.2076], ["H", "2a", 0.3168, 0.6562, 0.9935], ["H", "2a", 0.3381, 0.1132, 0.6334], ["H", "2a", 0.4297, 0.5452, 0.3758], ["H", "2a", 0.4292, 0.5284, 0.8456], ["H", "2a", 0.462, 0.7873, 0.1605], ["Si", "2a", 0.2913, 0.9841, 0.8729], ["O", "2a", 0.067, 0.8708, 0.343], ["O", "2a", 0.166, 0.0088, 0.7329], ["O", "2a", 0.1856, 0.1815, 0.9531], ["O", "2a", 0.2011, 0.6707, 0.5801], ["O", "2a", 0.2285, 0.7265, 0.9163], ["O", "2a", 0.2438, 0.3479, 0.2755], ["O", "2a", 0.4486, 0.1426, 0.5841], ["O", "2a", 0.4543, 0.9496, 0.1835], ["O", "2a", 0.4457, 0.5133, 0.1023]], "relaxed_in": "r²SCAN+rVV10", "starting_structure": "a measured one from the Crystallography Open Database"}, "ground_state": {"method": "r²SCAN+rVV10", "program": "our DFT code", "energy_above_hull_meV_per_atom": 0, "magnetic_order": "none"}, "notes_on_the_results": {"notes": ["The rest of the states lies in shells that aren't named, such as most elements' outer s, or in no orbital, as between the atoms. At the conduction-band bottom it is so large that the named shells are a poor description. Most metals' empty p shells aren't projected on, so their neighbours' counts and shares take in part of that weight.", "The remaining notes are on the crystal's structure and ground state.", "Its volume ends 6% smaller than in the measured structure from which it began. The calculation leaves out thermal and zero-point expansion."]}, "run_times": {"this_property": ["Our DFT code, r²SCAN+rVV10 single point with density of states (48 atoms, 60 k-points, 450-point k-mesh for the density of states): 1.7 min on 16 vCPUs (AMD EPYC)."]}}